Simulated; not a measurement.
{"film": "amorphous In–Ga oxide (In:Ga = 2:1)", "defect": "one added H", "method": "Plane-wave PAW DFT in VASP 6.6.1, with the potentials In_d, Ga_d_GW, Zn, O and H, at 450 eV, in a periodic amorphous cell of about 72 metal atoms, made self-consistent at the one k-point (¼, ¼, ¼). Each run begins with a rough one in PBEsol, which in a charged cell gives a BRMIX warning, as it starts from neutral atoms. Every run is a single point at a structure that r²SCAN relaxed in our DFT code, in a cell that a learned potential had quenched. A defect's structure is a minimum from a search about one site. It needn't be the lowest there, nor its charge the stable one. The cell has one defect for about 100 O, and a uniform background cancels any charge. Its O are matched to the perfect film's by the least movement, which also names any vacant site, and a distance from the defect is from the nearest of that site and its H. r²SCAN and LAK are meta-GGAs, and HSE06 is a screened hybrid. A quadrupole coupling, as NMR sees it, is C_Q = eQV_zz/h, where V_zz is the largest principal value in size of the electric field gradient at the nucleus, with the atoms at rest and no spin. η is that tensor's asymmetry, from 0 to 1, and near 1 the sign of C_Q means little. Q is 2.85783 for ²H, −25.58 for ¹⁷O, 772 for ¹¹⁵In, 107 for ⁷¹Ga and 122 for ⁶⁷Zn, in mb (Pyykkö, Mol. Phys. 116, 1328, 2018), the last good to 8%. The cores are frozen, so their polarisation is left out. The atoms described are any H, any hydroxyl's O, the nearest metal to any H on metal and, where electrons are trapped, the nearby metal or pair of metals whose spheres gain most s electrons in r²SCAN. Beside an H, those must also match the metals that hold the electrons in our DFT code. If that leaves no O or no metal, the most changed one is added, which is that within 4 Å whose 1s level the defect moves most, up or down. In, Ga and Zn count as bonded to O within 2.65, 2.35 and 2.5 Å, and to H within 2.45, 2.2 and 2.25, and H to O within 1.3.", "film's_making": "The film is modelled by 8 cubic, periodic and stoichiometric cells of 180 atoms, with no surface and no hydrogen of their own. A learned potential cooled each from a melt, at 10 K/ps from 1,900 to 700 K, at no pressure. r²SCAN relaxed the cells to zero pressure, though a cube keeps a shear stress of about 1 GPa, and aged them: it put a vacancy (neutral, and +2) or a proton at each O, or a hydride beside each metal atom, relaxed, undid that and relaxed again, and kept any form that was over 0.04 eV lower with no O–O or metal–metal bond. A wider search can still find lower ones. A sputtered or ALD film isn't made so, and its structure may differ.", "known_errors": "Against PySCF's r²SCAN with all electrons in 11 small molecules, the gradients at In, Ga and Zn were on average 10 to 12% too small with the usual potentials, and 2 to 4% with semicore ones, which free the next s and p shells. With either they were about 4% too small at O, and 3% too large at H. In four cells of amorphous InGaZnO₄, semicore potentials raised In's by 10%, Ga's by 9% and Zn's by 4%. No value here is corrected for that. In five defects' cells with the usual potentials, a cutoff of 600 eV or four k-points moved an element's in r²SCAN by under 1% on average. No larger cell was tried, and no second code has repeated a film.", "lab_check": "Against seven measured couplings of Zn, Ga and O in crystalline oxides and hydroxides, r²SCAN's median miss was 20%, which misses our bar of 15%, LAK's 20% and HSE06's 18%. r²SCAN's were 20 to 26% too small at three Ga, 43% at the one Zn, and up to 17% too large at three O. With semicore potentials, which we tried afterwards, its median miss was 18%. We found none at In or H, or in a film.", "series": "Quadrupole couplings: added H atoms in amorphous In–Ga oxide (In:Ga = 2:1)", "cell": {"name": "cell 1, site 134", "atoms_with_no_defect": "In48 Ga24 O108", "side_Å": 13.25, "film's_density_g/cm³": 6.44}, "charge": "−1", "hydrogen_is": "a hydroxyl", "atoms_within_4_Å_of_the_defect_or_described_below,_by_their_numbers_in_this_cell,_xyz_in_Å": "H 180: 0.00 0.00 0.00; O 92: 0.90 0.06 -0.44; O 132: -1.38 0.19 0.98; Ga 58: 0.58 1.52 -1.72; In 12: 1.55 0.45 1.75; Ga 55: -2.36 0.33 -0.52; O 171: -1.25 1.22 -1.90; O 134: -0.54 -2.51 0.39; In 47: 0.88 -2.23 -1.19; Ga 65: -1.33 -1.51 1.80; O 144: 0.58 -1.28 2.42; O 175: -0.15 -1.48 -2.95; O 117: -2.67 -1.13 -1.59; In 4: -0.71 1.57 2.94; O 73: 2.73 2.09 0.98; O 95: 1.61 0.88 -3.12; O 108: 1.05 3.26 -1.47; O 130: 2.19 -3.08 0.15; In 44: -2.24 -3.11 -0.71; In 43: -1.88 -0.20 -3.51", "about_this_form": ["This form is a minimum in r²SCAN, but not in HSE06. Relaxing it in HSE06 in our DFT code led to another structure, with a move of 0.5 Å. All values here, HSE06's included, are at r²SCAN's structure.", "Its H is bonded as at charge +1, and metals nearby trap the two further electrons. Except in Ga-rich films with no In, such forms nearly always lie over their site's form at +1 in HSE06, even with the Fermi level at the conduction edge."], "nuclei": [{"nucleus": "²H of atom 180", "is": "a hydroxyl's H", "neighbours_(and_how_many_O_each_metal_has)": "nearest O at 1.006 and 1.70 Å; its O has Ga at 1.97 Å (4 O), In at 2.32 Å (4 O), In at 2.41 Å (6 O)", "C_Q_MHz": {"r²SCAN": 0.18, "LAK": 0.177, "HSE06": 0.181}, "η": {"r²SCAN": 0.07, "LAK": 0.08, "HSE06": 0.07}}, {"nucleus": "¹⁷O of atom 92", "is": "a hydroxyl's O", "neighbours_(and_how_many_O_each_metal_has)": "Ga at 1.97 Å (4 O), In at 2.32 Å (4 O), In at 2.41 Å (6 O); H at 1.006 Å", "from_the_defect_Å": 1.01, "in_the_perfect_film": "Ga at 1.91 Å (4 O), In at 2.07 Å (4 O), In at 2.19 Å (6 O)", "moved_from_there_Å": 0.57, "in_the_perfect_film_in_r²SCAN": {"C_Q_MHz": 4.55, "η": 0.39}, "C_Q_MHz": {"r²SCAN": -3.75, "LAK": -4.09, "HSE06": -3.71}, "η": {"r²SCAN": 0.72, "LAK": 0.67, "HSE06": 0.72}}, {"nucleus": "¹¹⁵In of atom 4", "is": "a metal with a share of the trapped electrons", "neighbours": "O at 2.12, 2.18, 2.34 and 2.49 Å; nearest metal In at 2.79 Å", "from_the_defect_Å": 3.41, "in_the_perfect_film": "O at 2.12, 2.12, 2.13, 2.17 and 2.25 Å; nearest metal In at 3.25 Å", "moved_from_there_Å": 0.18, "s_electrons_gained_in_r²SCAN": 0.22, "in_the_perfect_film_in_r²SCAN": {"C_Q_MHz": -223, "η": 0.97}, "C_Q_MHz": {"r²SCAN": -461, "LAK": -472, "HSE06": -485}, "η": {"r²SCAN": 0.1, "LAK": 0.09, "HSE06": 0.09}}, {"nucleus": "¹¹⁵In of atom 12", "is": "a metal with a share of the trapped electrons", "neighbours": "O at 2.10, 2.14, 2.16 and 2.32 Å; nearest metal In at 2.79 Å", "from_the_defect_Å": 2.38, "in_the_perfect_film": "O at 2.04, 2.06, 2.07 and 2.07 Å; nearest metal In at 3.33 Å", "moved_from_there_Å": 0.64, "s_electrons_gained_in_r²SCAN": 0.06, "in_the_perfect_film_in_r²SCAN": {"C_Q_MHz": 105, "η": 0.97}, "C_Q_MHz": {"r²SCAN": 367, "LAK": 370, "HSE06": 387}, "η": {"r²SCAN": 0.4, "LAK": 0.34, "HSE06": 0.4}}], "other_atoms_within_4_Å": {"columns": "the atom (and its neighbours), its distance from the defect in Å, C_Q in MHz in the perfect film in r²SCAN, the same here in r²SCAN, LAK and HSE06, and η here in r²SCAN", "rows": ["O 132 (InGa2) 1.70 5.87 -3.82 -3.59 -3.98 0.79", "Ga 58 (4 O) 2.37 18.3 23.2 23.3 24.1 0.47", "Ga 55 (4 O) 2.44 19.2 29.2 29.4 30.4 0.64", "O 171 (In2Ga2) 2.58 3.40 -3.34 -3.21 -3.43 0.79", "O 134 (In3Ga) 2.59 -3.09 -3.22 -3.11 3.36 0.97", "In 47 (6 O) 2.67 205 -251 -250 -266 0.36", "Ga 65 (5 O) 2.70 -24.9 -24.5 -24.7 -25.2 0.16", "O 144 (In2Ga) 2.80 3.86 3.68 3.35 3.82 0.48", "O 175 (In3Ga) 3.30 2.81 3.33 3.18 3.41 0.41", "O 117 (In2Ga) 3.31 4.00 3.43 3.23 3.56 0.36", "O 73 (In2Ga) 3.58 5.79 4.37 4.07 4.47 0.64", "O 95 (InGa2) 3.62 5.52 5.92 5.64 6.10 0.14", "O 108 (In2Ga) 3.73 5.38 5.75 5.29 6.01 0.58", "O 130 (In3) 3.78 4.34 4.98 4.55 5.30 0.49", "In 44 (6 O) 3.90 -242 -290 -288 -307 0.36", "In 43 (6 O) 3.98 -62 -86 -86 -90 0.54"]}, "run_times": ["r²SCAN ground state, with core levels and field gradients, in VASP, 2 runs (180 to 181 atoms): 748 to 1,201 s each on 16 vCPUs (AMD EPYC, Intel Xeon).", "LAK ground state, with core levels and field gradients, in VASP (181 atoms): 1,130 s on 16 vCPUs (AMD EPYC).", "HSE06 ground state, with core levels and field gradients, in VASP (181 atoms): 3,367 s on 16 vCPUs (Intel Xeon)."]}